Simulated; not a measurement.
{"formula": "SrAgGe2O6", "space_group": "C2/c", "property": "band gap", "method": {"name": "HSE06, without phonons or spin–orbit coupling", "program": "dft", "known_error": "We have no test on such magnets, and in our tests on 44 magnetic insulators of 3d metals HSE06 missed the measured gap by 0.7 eV on average."}, "notes": ["Whether the gap is direct is judged in the zone of the magnetic cell, which is twice as large as the crystal's primitive cell and folds its bands.", "The remaining notes are on the crystal's structure and ground state.", "r²SCAN can choose the wrong magnetic order, or give one to a crystal that really has none."], "structure": {"cell": {"a": 11.08, "b": 10.183, "c": 5.785, "beta": 110.58}, "sites": [["Ag", "4e", 0, 0.2261, 0.25], ["Sr", "4e", 0, 0.6108, 0.25], ["Ge", "8f", 0.2085, 0.0815, 0.6715], ["O", "8f", 0.1245, 0.2293, 0.6195], ["O", "8f", 0.1256, 0.4113, 0.1928], ["O", "8f", 0.1499, 0.0164, 0.3655]], "relaxed_in": "r²SCAN", "starting_structure": "a calculated one from the Alexandria database"}, "values": {"band_gap_eV": 1.97, "gap_type": "indirect", "least_direct_gap_eV": 2.01, "sizes_of_the_largest_moments_within_atomic_spheres_μB": {"Ag": 0.47, "O": 0.12}}, "ground_state": {"method": "r²SCAN", "program": "dft", "energy_above_hull_meV_per_atom": 94, "band_gap_eV": 0.71, "magnetic_order": "antiferromagnetic"}, "run_times": {"this_property": ["HSE06 single point with band energies (40 atoms, 12 k-points, bands at 10 k-points, spin-polarised): 68 s on 32 vCPUs (AMD EPYC)."]}}